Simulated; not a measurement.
{"formula": "B2S3", "space_group": "Cc", "property": "electric field gradients and quadrupole couplings", "method": {"name": "r²SCAN", "program": "dft", "known_error": "In our tests on 74 crystals, 83 quadrupole couplings of various elements lay typically 10% from the measured ones, and within 25% four times in five, though small ones can be far off."}, "notes": ["The gradients are for atoms at rest. Vzz is the tensor's principal value of largest size. A coupling is the size of eQVzz/h, for the isotope's tabulated quadrupole moment Q (Stone, IAEA, INDC(NDS)-0833, 2021). A site's number counts its element's sites in the structure's order.", "The remaining notes are on the crystal's structure and ground state.", "The gap in r²SCAN is typically 20 to 30% too narrow, by our tests."], "caution": "Some of these results are doubtful; see the notes after them.", "structure": {"cell": {"a": 9.799, "b": 5.571, "c": 6.067, "beta": 120.64}, "sites": [["B", "4a", 0, 0.0605, 0], ["B", "4a", 0.1638, 0.4063, 0.4905], ["S", "4a", 0.0453, 0.4024, 0.1119], ["S", "4a", 0.1914, 0.1027, 0.6319], ["S", "4a", 0.3693, 0.431, 0.1253]], "relaxed_in": "r²SCAN", "starting_structure": "a calculated one from the Open Quantum Materials Database"}, "values": {"sites": {"B1": {"Vzz_1e21_V_per_m2": -0.73, "asymmetry": 0.25, "Vzz_axis": "towards a neighbouring S", "isotope": "11B", "quadrupole_coupling_size_MHz": 0.72, "highest_NQR_line_MHz": 0.364}, "B2": {"Vzz_1e21_V_per_m2": -0.81, "asymmetry": 0.34, "Vzz_axis": "towards a neighbouring S", "isotope": "11B", "quadrupole_coupling_size_MHz": 0.791, "highest_NQR_line_MHz": 0.403}, "S1": {"Vzz_1e21_V_per_m2": -16.1, "asymmetry": 0.06, "isotope": "33S", "quadrupole_coupling_size_MHz": 27.1, "highest_NQR_line_MHz": 13.5}, "S2": {"Vzz_1e21_V_per_m2": -15.3, "asymmetry": 0.96, "isotope": "33S", "quadrupole_coupling_size_MHz": 25.8, "highest_NQR_line_MHz": 14.7}, "S3": {"Vzz_1e21_V_per_m2": -16.3, "asymmetry": 0.09, "isotope": "33S", "quadrupole_coupling_size_MHz": 27.4, "highest_NQR_line_MHz": 13.7}}}, "ground_state": {"method": "r²SCAN", "program": "dft", "energy_above_hull_meV_per_atom": 80, "magnetic_order": "none"}, "notes_on_the_results": {"notes": ["By Löwdin's projections, B1's p orbital along the axis of Vzz holds 0.82 electrons, and the two across it 0.76 each on average; B2's p orbital along the axis of Vzz holds 0.82 electrons, and the two across it 0.76 each on average. These counts move charge from anions to cations, so they compare only between sites with like neighbours, and to about 0.03 electron. In our tests an imbalance of under 0.2 electron followed the gradient poorly.", "Where the asymmetry is near 1, Vzz's sign and axis say little.", "The remaining notes are on the crystal's structure and ground state.", "The crystal lies 80 meV per atom above another structure of this formula, one from our own calculations in space group Cm, whose strongest bonds, judged by their lengths, form layers.", "Another structure of this formula, a measured one (COD 1510827) in space group P2_1/c, whose strongest bonds, judged by their lengths, form layers, lies 73 meV per atom below the crystal."]}, "run_times": {"this_property": ["r²SCAN single point with electric field gradients (10 atoms, 288 k-points): 9 s on 4 vCPUs (AMD EPYC).", "r²SCAN single point (10 atoms, 288 k-points): 11 s on 4 vCPUs (AMD EPYC).", "Together these used 80 vCPU-seconds."]}}